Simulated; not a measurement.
{"formula": "Sr2CaIrO6", "space_group": "P2_1/c", "property": "altermagnetism and spin splitting", "method": {"name": "r²SCAN", "program": "dft", "known_error": "Its classing of a given order agreed with a second analysis for all 137 antiferromagnets in our tests, and r²SCAN overstated the largest splitting by 40% in the one metal that we set against photoemission (Yang et al., arXiv:2405.12575)."}, "notes": ["These values belong to the calculated collinear order, which may well not be the real one, and another order would have others.", "A mean splitting is over a k-mesh with points where symmetry allows no splitting, which in our tests made it typically 5% too low, and can hide most of a small one.", "The search can miss an order that alternates from cell to cell, which would be no altermagnet. In our tests on 166 altermagnets that such a search had put below all other sorts of order, a missed one cut that lead by over 25% in a quarter of them, and lay below the altermagnet in two.", "The remaining notes are on the crystal's structure and ground state.", "The magnetic orders were compared without spin–orbit coupling, which is strong on Ir, and can change which is lowest.", "r²SCAN can choose the wrong magnetic order, or give one to a crystal that really has none."], "caution": "The crystal's structure or ground state is in some doubt; see the notes after the results.", "structure": {"cell": {"a": 5.751, "b": 5.856, "c": 9.969, "beta": 124.9}, "sites": [["Sr", "4e", 0.2596, 0.0437, 0.7497], ["Ca", "2a", 0, 0, 0], ["Ir", "2d", 0.5, 0, 0.5], ["O", "4e", 0.1931, 0.0232, 0.2716], ["O", "4e", 0.2702, 0.69, 0.0391], ["O", "4e", 0.3585, 0.2313, 0.0445]], "relaxed_in": "r²SCAN", "starting_structure": "a calculated one from the Materials Project"}, "values": {"is_altermagnet": true, "largest_spin_moment_within_a_sphere_μB": 1.17, "wave_type": "d", "mean_splitting_in_the_top_1_eV_of_filled_states_eV": 0.016, "mean_splitting_in_the_bottom_1_eV_of_empty_states_eV": 0.011, "largest_splitting_in_those_filled_states_eV": 0.104, "is_clearly_below_other_sorts_of_order": false, "best_other_order_less_best_altermagnet_meV_per_magnetic_atom": 0.2}, "measured": ["Measured: ordered moment 1.33 μB (powder, for Ir, neutron diffraction)."], "ground_state": {"method": "r²SCAN", "program": "dft", "energy_above_hull_meV_per_atom": 0, "magnetic_order": "antiferromagnetic"}, "notes_on_the_results": {"notes": ["In the calculated order, spins are parallel out to 5.75 Å, and opposed in all of the Ir–Ir pairs at 5.78 Å and in all at 5.80 Å. The real crystal's pattern can be another.", "It is an altermagnet, of d-wave type. No translation or inversion takes one spin's atoms to the other's, but a twofold screw rotation does. So the two spins' bands are split, with a sign that changes across two surfaces through Γ. Of the orders that were searched, the best that isn't an altermagnet lies within 1 meV per Ir of it, which is too close to rank. That compares the best order of each sort on the structure and k-points of the search's rougher runs, and so leaves out what each gains by relaxing. Some planes of its magnetic atoms lie 4.8 Å apart, and with the spins reversed in every other period across those it would be no altermagnet. With no atom moved, that order lies 7.1 meV per Ir higher. The energy that is given for the best other order counts that one too.", "The splittings leave out spin–orbit coupling, and are between each band and the same band of the other spin at its k-point. The largest splitting found in the top 1 eV of the filled states is 0.10 eV, between −0.91 and −0.80 eV from the valence top, at a point near k = (0.25, 0.21, 0.05). Bands are paired in order of energy, which understates a splitting where they cross. Here k is in the reciprocal axes of the conventional cell. Spin–orbit coupling can quench or turn the moments of Ir, so the real order is unsure.", "The remaining notes are on the crystal's structure and ground state.", "Without a U, the gap in r²SCAN of a compound with moments on an open d shell can be several times too narrow."]}, "run_times": {"this_property": ["r²SCAN single point, 2 runs (spin-polarised): 15 s (20 atoms, 64 k-points) and 32 s (40 atoms, 32 k-points) on 16 vCPUs (AMD EPYC)."]}}